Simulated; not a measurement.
{"formula": "Ca3Pd4Sb2", "space_group": "C2/m", "property": "optical response and colour of a metal", "method": {"name": "r²SCAN", "program": "dft", "known_error": "In our tests on 21 metals, its reflectance near 633 nm missed the measured one by 4 percentage points in the median, but by 19 to 28 in copper, TiN and AuAl₂, and in an earlier test by 38 in VN."}, "notes": ["The spectrum is that of independent particles, without local fields or spin–orbit coupling. The free electrons' damping isn't calculated, but taken as 0.1 eV. The transitions between bands are smeared by 0.1 eV, and their lifetimes, which would smooth peaks and dips, are left out.", "A reflectance is a flat surface's at normal incidence, and the colour is that of its mirror reflection in daylight. They and ε are means over polarisations. The film is free-standing and has that mean ε, and the sunlight is AM1.5G. The sphere is far smaller than the wavelength, and a value for a range is a mean over photon energy.", "The lowest plasmon is taken as the first energy at which ε₁ rises through zero with an ε₂ under 2, or under 5 if that zero is sharp. The strongest peak of energy loss can lie far higher. Over 8 eV ε₁ often grazes zero, so the plasmon can be many eV wide, and another zero could have counted. Its energy hasn't been tested against measurement."], "values": {"unscreened_plasma_energy_of_free_electrons_eV": 3.03, "least_unscreened_plasma_energy_over_polarisations_eV": 0.65, "polarisation_of_plasmon_and_onset": "in the direction in which the crystal conducts best", "lowest_plasmon_eV": 11.06, "interband_onset_eV": null, "reflectance_percent": {"450 nm": 39, "550 nm": 47, "633 nm": 55, "650 nm": 55}, "permittivity_at_633_nm": {"ε1": -3.4, "ε2": 14}, "interband_ε2": {"0.5 eV": 28, "0.75 eV": 35, "1 eV": 19, "1.25 eV": 20, "1.5 eV": 25, "2 eV": 14, "3 eV": 8.5, "5 eV": 5.9}, "plasmonic_quality_−ε1/ε2_at_633_nm": 0.24, "colour_CIELAB": {"L*": 75, "a*": 4, "b*": 11, "C*": 11}, "sunlight_absorbed_by_an_opaque_piece_percent": 47, "daylight_through_a_10_nm_film_percent": 39, "width_of_hyperbolic_range_eV": 0.2, "absorption_of_a_small_sphere_in_water_um2_per_um3": {"400 to 700 nm": 23, "700 to 1350 nm": 5.2}, "mean_interband_ε2_from_800_to_2500_nm": 25}, "structure": {"cell": {"a": 10.248, "b": 4.549, "c": 8.791, "beta": 96.24}, "sites": [["Ca", "2a", 0, 0, 0], ["Ca", "4i", 0.3716, 0, 0.6104], ["Pd", "4i", 0.083, 0, 0.6307], ["Pd", "4i", 0.2649, 0, 0.9113], ["Sb", "4i", 0.3295, 0, 0.2196]], "relaxed_in": "r²SCAN", "starting_structure": "a calculated one from the Alexandria database"}, "ground_state": {"method": "r²SCAN", "program": "dft", "energy_above_hull_meV_per_atom": 59, "magnetic_order": "none"}, "notes_on_the_results": {"notes": ["The free electrons' plasma energy is 3.03 eV (4.6 along b, 2.4 at 30° from c and 0.6 at 23° from a). The plasmon is given for light polarised in the direction in which the crystal conducts best. That polarisation's ε₁ first rises through zero at 2.63 eV, but with an ε₂ of 7.7 that is too damped to count as a plasmon. The lowest zero that is sharp, or has little loss, is the plasmon at 11.06 eV.", "Up to 8 eV, the mean ε₂ of the transitions between bands has local peaks of 35 at 0.7 eV and 25 at 1.5 eV. For light polarised in the direction in which the crystal conducts best, the ε₂ of the transitions between bands is already over 1 at 0.3 eV, the lowest energy that is looked at, so no onset is given. A clear window, in which it stays under 1 just above the plasmon, is looked for only where the plasmon lies under 5 eV.", "At 633 nm, by axis, ε is −7.4 + 12i along b, −4.0 + 16i at 30° from c and 1.2 + 15i at 24° from a. Depending on the polarisation, the reflectance runs from 49 to 61%, a contrast of 12 points.", "The absorption of a small sphere of it in water has no strong, clear peak between 0.5 and 5 eV, but rises to 68 μm² per μm³ by 5 eV. The sphere's plasmon needs ε₁ near −3.5 and a small ε₂.", "From 0.3 eV, the lowest energy that is looked at, to 0.50 eV the crystal is hyperbolic: ε₁ is negative for one polarisation and positive for another, and in both larger in size than ε₂. The loss matters least at 0.44 eV, where ε is −84 + 76i along b and 20 + 3.8i at 14° from a. Its upper end is set by the negative ε₁, and just beyond it ε is −60 + 60i along b."]}, "run_times": {"this_property": ["r²SCAN single point with independent-particle optics (9 atoms, 300 k-points, 160 bands, k·p interpolation between the k-points): 1.9 min on 4 vCPUs (AMD EPYC)."]}}